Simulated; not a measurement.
{"formula": "Rb3La3PaSe8", "space_group": "R-3m", "property": "relaxed structure and formation energy", "method": {"name": "r²SCAN+rVV10", "program": "dft", "known_error": "On compounds of Pa to Cm in our tests, with or without rVV10, it missed over 50 measured formation enthalpies by 0.07 to 0.08 eV per atom and 147 volumes by 2.2% on average. Its competing phases and elements may have used any of our builds. Put on one zero, their energies agreed within 0.13 meV per atom in nine of ten, but about one magnetic run in fifty ended in another state."}, "notes": ["A learned potential took the relaxation's first steps, and DFT finished it. No distortion of lower symmetry was looked for, except any that an order of spins or orbitals brings, so the crystal may be unstable against one.", "The values with spin–orbit coupling rest on a further run, with no atom moved and the spins started along c. All the others leave it out. With Pa to Cm we haven't tested the coupling's effect on the formation energy against measurement, and it can differ much between functionals and between programs.", "The hull is built from a list of measured and predicted phases of these elements, in the same method. Most of those were relaxed by a learned potential and then loosely by DFT, which in a few left the potential's cell as it was.", "In our tests the cohesive energies of Th to Cm missed by up to 1 eV per atom.", "A label such as Se1 counts that element's sites, in the structure's order.", "The formation energy is relative to bcc Rb, double hcp La, tetragonal Pa and trigonal Se.", "Our list of phases has no other structure of this formula, so none was compared.", "Few compounds of Pa have been made, so a missing competing phase is likelier than usual.", "A partly filled 5f shell has several states in r²SCAN, and a calculation can end in one that is up to 0.1 eV per atom above the lowest, with another gap and another ranking of the magnetic orders.", "The moments on protactinium are the spins alone, without the orbital moment, which opposes the spin and is usually as large or larger. The real moments on protactinium, and their order, may be quite different, or they may vanish.", "Protactinium has no stable isotope, so this crystal is radioactive.", "Its gap is called direct or indirect in the zone of the magnetic cell, which is twice as large as the crystal's primitive cell and folds its bands. r²SCAN puts the filled 5f levels of protactinium too high and the empty ones too low, so the real gap may be much wider than r²SCAN's.", "With spin–orbit coupling a gap in r²SCAN+rVV10 is usually too narrow, so it needn't be nearer the real one than the gap without.", "r²SCAN+rVV10 can choose the wrong magnetic order, or give one to a crystal that really has none."], "caution": "Some of these results are doubtful; see the notes after them.", "values": {"formation_energy_eV_per_atom": -1.987, "energy_above_hull_meV_per_atom": 22, "cohesive_energy_eV_per_atom": 4.9, "band_gap_eV": 0.79, "gap_is_direct": true, "least_direct_gap_eV": 0.79, "density_g_per_cm3": 4.81, "volume_Å3_per_atom": 35.36, "magnetic_order": "antiferromagnetic", "kind_of_order_is_decided_in_this_method": false, "net_moment_μB_per_formula_unit": 0.0, "formation_energy_with_spin_orbit_eV_per_atom": -1.986, "band_gap_with_spin_orbit_eV": 0.65, "dimensions_of_bonding": 3, "is_polar": false, "nearest_neighbours_Å": {"Pa–Se": 2.89, "La–Se": 3.01, "Rb–Se": 3.46}, "neighbours": {"Rb": "6 Se at 3.46 Å [RbSe₆ octahedron, angles 75 to 105°]", "La": "6 Se (2 at 3.01 and 4 at 3.02 Å) [LaSe₆ octahedron, angles 82 to 98°]", "Pa": "6 Se at 2.89 Å [PaSe₆ octahedron, angles 87 to 93°]", "Se1": "3 La at 3.01 Å and 3 Rb at 3.46 Å", "Se2": "1 Pa at 2.89 Å, 2 La at 3.02 Å and 2 Rb at 3.46 Å"}, "lowest_mixture_of_other_formulas": [{"formula": "RbLaSe2", "space_group": "R-3m", "share_of_atoms": 0.622, "formation_energy_eV_per_atom": -2.088, "structure_is_from": "the Materials Project"}, {"formula": "Rb2Pa2Se5", "space_group": "Cmce", "share_of_atoms": 0.2, "formation_energy_eV_per_atom": -1.65, "structure_is_from": "Alexandria"}, {"formula": "La2PaSe5", "space_group": "Pnma", "share_of_atoms": 0.178, "formation_energy_eV_per_atom": -2.133, "structure_is_by_analogy": true}], "energy_above_that_mixture_meV_per_atom": 22}, "structure": {"cell": {"a": 8.769, "c": 23.9}, "sites": [["Rb", "9d", 0.5, 0, 0.5], ["La", "9e", 0.5, 0, 0], ["Pa", "3a", 0, 0, 0], ["Se", "6c", 0, 0, 0.2653], ["Se", "18h", 0.1596, 0.8404, 0.0655]], "relaxed_in": "r²SCAN+rVV10", "before_relaxation": {"source": "a calculated one from the Alexandria database", "space_group": "R-3m", "cell": {"a": 8.83, "c": 24.305}, "sites": [["Rb", "9d", 0.5, 0, 0.5], ["La", "9e", 0.5, 0, 0], ["Pa", "3a", 0, 0, 0], ["Se", "6c", 0, 0, 0.2664], ["Se", "18h", 0.1591, 0.8409, 0.0641]]}}, "notes_on_the_results": {"notes": ["Through its 6 Se, La shares edges with 4 La and 2 Pa. Through its 6 Se, Pa shares edges with 6 La. That count leaves out Rb.", "The magnetic order is undecided, since the lowest states are too close to rank with confidence. The spins lie 8.8 Å or more apart and hardly couple, so they would be paramagnetic at all but the lowest temperatures.", "Its band edges weren't searched for again with spin–orbit coupling, so its gap with that may be too wide."]}, "run_times": {"relaxation_and_ground_state": ["The learned potential PET-MAD, first guess at the structure, which DFT may not use (15 atoms): 9 s on 4 vCPUs (AMD EPYC).", "r²SCAN+rVV10 single point, 2 runs (15 atoms): 29 s (50 k-points, light settings) and 37 s (25 k-points, spin-polarised) on 4 vCPUs (Intel Xeon).", "r²SCAN+rVV10 single point, 6 runs (spin-polarised): from 13 s (15 atoms, 4×4×4 k-mesh, light settings) to 33 s (30 atoms, 32 k-points, light settings) on 16 vCPUs (Intel Xeon), summing to 2.3 min.", "r²SCAN+rVV10 relaxation, 3 runs (spin-polarised): from 26 s (15 atoms, 50 k-points, 5 steps) to 67 s (30 atoms, 54 k-points, 2 steps) on 16 vCPUs (Intel Xeon), summing to 2.1 min.", "r²SCAN+rVV10 single point with band energies, 3 runs (30 atoms, spin-polarised): from 37 s (12 k-points, bands at 11 k-points) to 3.2 min (54 k-points, bands at 69 k-points) on 16 vCPUs (Intel Xeon), summing to 5.4 min.", "r²SCAN+rVV10+SOC single point with band energies (30 atoms, 12 k-points, bands at 11 k-points): 2.9 min on 16 vCPUs (Intel Xeon).", "Together these used 3.5 vCPU-hours."]}}